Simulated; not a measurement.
{"subject": "3C-SiC with N on 0.926% of the Si sites (4.5×10²⁰ cm⁻³)", "series": ["Dopants on 0.926% of the Si sites of 3C-SiC (4.5×10²⁰ cm⁻³)", "N on Si in 3C-SiC"], "host": {"name": "3C-SiC", "space_group": "F-43m", "conventional_vectors_ang": {"a": [4.357, 0.0, 0.0], "b": [0.0, 0.0, 4.357], "c": [0.0, -4.357, 0.0]}, "about": "Its lattice was relaxed beforehand in our DFT code, with r²SCAN.", "conduction_edge_at": "X", "valence_edge_at": "Γ"}, "cell": {"about": "One neutral dopant in a periodic cell with the undoped lattice, so the dopants form an ordered array, all of them substitutional, with no pairs, clusters or compensating defects. It doesn't show whether so much can be dissolved, or how much of it would be active in a real sample. In particular, one neutral dopant can't form a negative DX centre by taking another's electron.", "formula": "Si107C108N", "nearest_dopants_apart_ang": 13.1, "vectors_ang": [[13.07, 0.0, 0.0], [0.0, 13.07, 0.0], [0.0, 0.0, 13.07]]}, "structure": {"method": "r²SCAN in VASP 6.6.1 (our patched build), on a k-mesh of 3×3×3, through Γ, with our own optimiser. PBEsol first relaxed 6 starts with no symmetry in a cell of 64 atoms: the dopant on its site, with its neighbours moved out or in, with a bond broken in either of two ways, and shaken. r²SCAN then relaxed the lowest few there, each with the symmetry that it nearly had, and the best once more with no symmetry and a bond stretched. The lowest, and up to three others that might be lower at this concentration, were then relaxed in this cell. A form with less symmetry is taken only if it's lower by about 0.03 eV. In r²SCAN, a dopant whose valence differs from the replaced atom's began with a moment, and unless one is given lost it, or was lower without it. A hybrid's own relaxation, which wasn't run, might trap a carrier that this leaves free.", "site": "Si site, beside 4 C", "point_group": "3m", "keeps_the_site's_symmetry": false, "dopant's_move_ang": 0.34, "bonds_ang": ["C 1.595", "C 1.595", "C 1.595", "C 2.433"], "moment_bohr_magnetons": 1.0, "the_replaced_atom's_bonds_ang": ["C 1.887", "C 1.887", "C 1.887", "C 1.887"], "atoms_near_the_dopant_ang": ["N 0.000 0.000 0.000", "C 1.095 0.820 0.820", "C -0.820 -1.095 0.820", "C -0.820 0.820 -1.095", "C 1.405 -1.405 -1.405", "Si 0.155 1.989 1.989", "Si -1.989 -0.155 1.989", "Si -1.989 1.989 -0.155", "Si 0.219 1.934 -2.318", "Si 0.220 -2.318 1.934", "Si 2.318 -0.220 1.934", "Si 2.318 1.934 -0.220", "Si -1.934 -0.220 -2.318", "Si -1.934 -2.318 -0.220", "C -3.092 0.909 0.909", "C -0.909 0.909 3.093", "C -0.909 3.093 0.909", "Si 0.220 -2.387 -2.387", "Si 2.387 -0.220 -2.387", "Si 2.387 -2.387 -0.220", "C 1.281 -1.281 3.073", "C 1.281 3.073 -1.281", "C -3.073 -1.281 -1.281", "C 1.291 0.882 -3.454", "C 1.291 -3.454 0.882", "C 3.454 -1.291 0.882", "C 3.454 0.882 -1.291", "C -0.882 -1.291 -3.454", "C -0.882 -3.454 -1.291", "Si 0.190 -0.190 4.164", "Si 0.190 4.164 -0.190", "Si -4.164 -0.190 -0.190"], "other_forms": [{"energy_over_it_eV": 0.41, "site": "Si site, beside 4 C", "point_group": "-43m", "keeps_the_site's_symmetry": true, "dopant's_move_ang": 0.0, "bonds_ang": ["C 1.710", "C 1.710", "C 1.710", "C 1.710"]}]}, "lattice_strain": {"method": "r²SCAN in VASP 6.6.1 (our patched build): the doped cell's stress, less the undoped cell's and corrected for the plane waves' cutoff and the forces left on its atoms, over the host's stiffness. This is the strain that would free the cell, to first order, averaged over the dopant's orientations. It includes the free carriers' own effect. The bands below are at the undoped lattice, and the gap's further change is the undoped host's under this strain, in r²SCAN.", "known_error": "Against measured lattices, for 17 dopants in Si, Ge, diamond, GaAs, GaSb and two oxides, the median error in the strain over the dopants' density was 0.25 Å³, or 9%, with every sign right, which passed our check. In those oxides, Nb's in SrTiO₃ was 1% too large, and Sn's in In₂O₃ 37% too small. It has no layered host.", "mean_linear_strain_percent": -0.081, "linear_strain_over_the_dopants'_density_ang3": -1.8, "gap's_further_change_eV": -0.002}, "bands": {"method": "Each method is a self-consistent run in VASP 6.6.1 (our patched build) on the structure above, with a Gaussian smearing of 0.08 eV and no spin–orbit coupling. Our own script unfolds its orbitals by projecting them on the host's Bloch states. A doped cell's band edge is where most of the weight of the host's edge state has gone, so the dopant's own states may lie in the gap beyond it. Where the dopant splits degenerate states, an edge or valley is the mean of those that fold onto one k-point of the cell. Changes are from the same cell with no dopant, and an edge's own shift is against the mean potential at the cores of the host's atoms beyond the dopant's neighbours. A share on an atom is that of the weight within all the atoms' spheres. Carriers count as free where over half of their orbital (or 35%, if that gives a whole number of them) lies on the host's few states nearest the edge, or nearly all on its nearest dozen, and the edge itself holds some. Two filled orbitals that share one such state evenly count as one. The plane waves reach 430 eV, with the PAW files C_GW, N_GW and Si_GW. The array folds host states near the conduction edge onto each other, and the dopant's self-consistent potential mixes them. The scattering potential is the root-mean-square matrix element between those that first become nearly level, about 0.00 eV from the edge and 1.44 Å⁻¹ apart, times the cell's volume. Where a second band is nearly level at the same wavevector, the mean includes the element with it too, which may be zero by symmetry. In the Born approximation the rate of scattering between them goes as its square. It isn't a mobility, and says nothing of scattering between other states. It's left out where the dopant mixes them strongly with further levels. Levels are from the doped cell's valence edge, and their ranges are over the k-points that were run. The dopant's own are the states with over a quarter of their weight on it, within the energies that were looked at.", "known_error": "Which of a dopant's carriers are bound, and its own levels, weren't checked against measurements, and one dopant in a cell can't be a mixture of charge states. Mo on 6.25% of In₂O₃'s In sites has no free electrons here in HSE06, though measured Mo-doped films have 2 to 5×10²⁰ cm⁻³. In our tests on F in ZnO and Al in Si, a cutoff of 620 eV with finer grids moved the meta-GGAs' change of gap, Fermi level and mass by at most 1%. For Al in 54 atoms of Si, a finer k-mesh moved HSE06's by 3%, 1% and under 1%. The array's shape matters. For 147 dopants in two shapes of cell, scaled to one concentration, r²SCAN's change of gap differed by a median of 0.012 eV (28% of it), and for one in ten by over 0.04 eV, or more than its own size.", "r²SCAN, a meta-GGA": {"k_mesh": "3×3×3, through Γ", "spin": "It was started with a moment, and the array's moments are all parallel. An edge's level is the two spins' mean.", "outcome": "It gives no free carriers.", "moment_bohr_magnetons": {"cell": 1.0, "in_the_dopant's_sphere": 0.19, "in_its_neighbours'": 0.29}, "undoped_gap_eV": 1.72, "gap_change_eV": 0.037, "conduction_edge": {"shift_eV": 0.037, "weight_kept_percent": 96, "on_the_dopant_percent": 1.1, "minority_spin_over_majority_eV": -0.023}, "valence_edge": {"shift_eV": 0.0, "weight_kept_percent": 86, "on_the_dopant_percent": 0.8, "split_in_the_minority_spin_between": [{"shift_eV": -0.129, "weight_percent": 20}, {"shift_eV": -0.002, "weight_percent": 66}, {"shift_eV": 0.455, "weight_percent": 12}], "minority_spin_over_majority_eV": -0.064}, "gap_between_the_cell's_filled_and_empty_bands_at_the_k_points_run_eV": 0.714, "conduction_band_at_the_level_that_one_electron_for_each_dopant_would_reach": {"slope_over_the_undoped_band's": 0.91, "at_each_pair_of_k_points": [0.92, 0.91], "with_only_the_seven_nearest_put_down_to_the_array": 0.91, "with_the_array's_own_slowing": 0.89, "weight_kept_percent": 87, "on_the_dopant_percent": 3.0, "mostly_in_its_shell": "p", "on_the_replaced_atom_when_undoped_percent": 0.6}, "scattering_potential_for_electrons_eV_ang3": 30.0, "impurity_bands_in_the_gap": [{"spin": "minority", "mean_eV": 0.39, "range_eV": [0.35, 0.46], "filled_percent": 100, "on_the_dopant_percent": 22, "on_its_neighbours_percent": 23, "can_hold_electrons": 1}, {"spin": "majority", "mean_eV": 0.98, "range_eV": [0.93, 1.0], "filled_percent": 100, "on_the_dopant_percent": 36, "on_its_neighbours_percent": 31, "can_hold_electrons": 1}], "dopant's_own_levels": [{"shell": "p", "lies": "in the gap", "spin": "majority", "mean_eV": 0.98, "range_eV": [0.93, 1.0], "filled_percent": 100, "on_the_dopant_percent": 36}], "energies_looked_at_eV": [-1.0, 5.3], "notes": ["The cell's own gap is narrower than that between these edges, since other states lie between them."]}, "TASK, a meta-GGA made for band gaps": {"k_mesh": "3×3×3, through Γ", "spin": "It was started with a moment, and the array's moments are all parallel. An edge's level is the two spins' mean.", "outcome": "It gives no free carriers.", "moment_bohr_magnetons": {"cell": 1.0, "in_the_dopant's_sphere": 0.23, "in_its_neighbours'": 0.29}, "undoped_gap_eV": 1.99, "gap_change_eV": 0.029, "conduction_edge": {"shift_eV": 0.033, "weight_kept_percent": 94, "on_the_dopant_percent": 1.5, "split_in_the_minority_spin_between": [{"shift_eV": -0.044, "weight_percent": 28}, {"shift_eV": 0.043, "weight_percent": 66}], "minority_spin_over_majority_eV": -0.031}, "valence_edge": {"shift_eV": 0.005, "weight_kept_percent": 86, "on_the_dopant_percent": 0.9, "split_in_the_minority_spin_between": [{"shift_eV": -0.137, "weight_percent": 20}, {"shift_eV": 0.003, "weight_percent": 65}, {"shift_eV": 0.486, "weight_percent": 12}], "minority_spin_over_majority_eV": -0.069}, "gap_between_the_cell's_filled_and_empty_bands_at_the_k_points_run_eV": 0.849, "scattering_potential_for_electrons_eV_ang3": 47.0, "impurity_bands_in_the_gap": [{"spin": "minority", "mean_eV": 0.42, "range_eV": [0.37, 0.48], "filled_percent": 100, "on_the_dopant_percent": 20, "on_its_neighbours_percent": 24, "can_hold_electrons": 1}, {"spin": "majority", "mean_eV": 1.08, "range_eV": [1.02, 1.09], "filled_percent": 100, "on_the_dopant_percent": 34, "on_its_neighbours_percent": 33, "can_hold_electrons": 1}], "dopant's_own_levels": [{"shell": "p", "lies": "in the gap", "spin": "majority", "mean_eV": 1.08, "range_eV": [1.02, 1.09], "filled_percent": 100, "on_the_dopant_percent": 34}], "energies_looked_at_eV": [-1.0, 5.5], "notes": ["The cell's own gap is narrower than that between these edges, since other states lie between them."]}, "LAK, a meta-GGA made for gaps and bonding": {"k_mesh": "3×3×3, through Γ", "spin": "It was started with a moment, and the array's moments are all parallel. An edge's level is the two spins' mean.", "outcome": "It gives no free carriers.", "moment_bohr_magnetons": {"cell": 1.0, "in_the_dopant's_sphere": 0.2, "in_its_neighbours'": 0.3}, "undoped_gap_eV": 2.135, "gap_change_eV": 0.028, "conduction_edge": {"shift_eV": 0.031, "weight_kept_percent": 95, "on_the_dopant_percent": 1.1, "split_in_the_minority_spin_between": [{"shift_eV": -0.029, "weight_percent": 29}, {"shift_eV": 0.041, "weight_percent": 66}], "minority_spin_over_majority_eV": -0.024}, "valence_edge": {"shift_eV": 0.004, "weight_kept_percent": 87, "on_the_dopant_percent": 1.0, "split_in_the_minority_spin_between": [{"shift_eV": -0.127, "weight_percent": 21}, {"shift_eV": -0.001, "weight_percent": 66}, {"shift_eV": 0.493, "weight_percent": 11}], "minority_spin_over_majority_eV": -0.071}, "gap_between_the_cell's_filled_and_empty_bands_at_the_k_points_run_eV": 0.982, "scattering_potential_for_electrons_eV_ang3": 37.0, "impurity_bands_in_the_gap": [{"spin": "minority", "mean_eV": 0.43, "range_eV": [0.39, 0.49], "filled_percent": 100, "on_the_dopant_percent": 23, "on_its_neighbours_percent": 23, "can_hold_electrons": 1}, {"spin": "majority", "mean_eV": 1.11, "range_eV": [1.06, 1.12], "filled_percent": 100, "on_the_dopant_percent": 36, "on_its_neighbours_percent": 33, "can_hold_electrons": 1}], "dopant's_own_levels": [{"shell": "p", "lies": "in the gap", "spin": "majority", "mean_eV": 1.11, "range_eV": [1.06, 1.12], "filled_percent": 100, "on_the_dopant_percent": 36}], "energies_looked_at_eV": [-1.0, 5.7], "notes": ["The cell's own gap is narrower than that between these edges, since other states lie between them."]}, "no_result": {"HSE06": "It wasn't run in this cell."}, "agreement": "The methods agree on the number of free carriers. At the undoped lattice the gap widens in r²SCAN, TASK and LAK."}, "run_times": ["PBEsol relaxation of a doped cell in VASP, 6 runs (64 atoms): 199 to 392 s each on 8 vCPUs (AMD EPYC).", "r²SCAN relaxation of a doped cell in VASP, 2 runs (64 atoms): 513 to 825 s each on 16 vCPUs (AMD EPYC).", "r²SCAN relaxation of a doped cell in VASP, 5 runs (64 to 216 atoms): 1,237 to 7,848 s each on 32 vCPUs (AMD EPYC, Intel Xeon).", "r²SCAN bands of the doped cell in VASP (216 atoms): 3,054 s on 32 vCPUs (AMD EPYC).", "r²SCAN bands of the undoped cell in VASP (216 atoms): 4,803 s on 32 vCPUs (AMD EPYC).", "TASK bands of the doped cell in VASP (216 atoms): 3,458 s on 32 vCPUs (AMD EPYC).", "TASK bands of the undoped cell in VASP (216 atoms): 1,064 s on 32 vCPUs (AMD EPYC).", "LAK bands of the doped cell in VASP (216 atoms): 2,880 s on 32 vCPUs (AMD EPYC).", "LAK bands of the undoped cell in VASP (216 atoms): 1,547 s on 32 vCPUs (Intel Xeon).", "r²SCAN stress of the doped cell in VASP (216 atoms): 4,130 s on 32 vCPUs (Intel Xeon).", "r²SCAN stress of the undoped cell in VASP (216 atoms): 1,146 s on 32 vCPUs (AMD EPYC)."]}